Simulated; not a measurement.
{"formula": "Sc4Ni3C5", "space_group": "C2/m", "property": "electric field gradients and quadrupole couplings", "method": {"name": "r²SCAN", "program": "our DFT code", "known_error": "In our tests on 74 crystals, 83 quadrupole couplings of various elements lay typically 10% from the measured ones, and within 25% four times in five, though small ones can be far off."}, "notes": ["The gradients are for atoms at rest. Vzz is the tensor's principal value of largest size. A coupling is the size of eQVzz/h, for the isotope's tabulated quadrupole moment Q (Stone, IAEA, INDC(NDS)-0833, 2021). A site's number counts its element's sites in the structure's order."], "caution": "Some of these results are doubtful; see the notes after them.", "values": {"sites": {"Sc1": {"Vzz_1e21_V_per_m2": -3.19, "asymmetry": 0.64, "Vzz_axis": "at 21° to its shortest bond (to C)", "isotope": "45Sc", "quadrupole_coupling_size_MHz": 17.0, "highest_NQR_line_MHz": 3.48}, "Sc2": {"Vzz_1e21_V_per_m2": -1.8, "asymmetry": 0.27, "Vzz_axis": "towards a neighbouring C", "isotope": "45Sc", "quadrupole_coupling_size_MHz": 9.58, "highest_NQR_line_MHz": 2.04}, "Ni1": {"Vzz_1e21_V_per_m2": -6.06, "asymmetry": 0.45, "isotope": "61Ni", "quadrupole_coupling_size_MHz": 23.7, "highest_NQR_line_MHz": 12.3}, "Ni2": {"Vzz_1e21_V_per_m2": -4.83, "asymmetry": 0.91, "isotope": "61Ni", "quadrupole_coupling_size_MHz": 18.9, "highest_NQR_line_MHz": 10.7}, "C1": {"Vzz_1e21_V_per_m2": 2.26, "asymmetry": 0.86}, "C2": {"Vzz_1e21_V_per_m2": -2.93, "asymmetry": 0.11}, "C3": {"Vzz_1e21_V_per_m2": -3.63, "asymmetry": 0.01}}}, "structure": {"cell": {"a": 10.807, "b": 3.515, "c": 8.903, "beta": 117.12}, "sites": [["Sc", "4i", 0.107, 0, 0.4159], ["Sc", "4i", 0.2586, 0, 0.8238], ["Ni", "2a", 0, 0, 0], ["Ni", "4i", 0.4465, 0, 0.167], ["C", "2b", 0, 0.5, 0], ["C", "4i", 0.2914, 0, 0.3803], ["C", "4i", 0.3941, 0, 0.3334]], "relaxed_in": "r²SCAN", "starting_structure": "a calculated one from the Alexandria database"}, "ground_state": {"method": "r²SCAN", "program": "our DFT code", "energy_above_hull_meV_per_atom": 100, "magnetic_order": "none"}, "notes_on_the_results": {"notes": ["The gradient at Ni1 and Ni2 is less sure than the known error says. In our repeats of gradients over 0.3 × 10²¹ V/m² that passed our other checks, our DFT code's and VASP's sizes differed by over a quarter at 17 of 48 sites of Ni and 12 of 44 of Ir, against 4% of all others.", "At Ni1, Ni2, C1, C2 and C3, a coarser mesh of k-points may change the gradient by up to a quarter, or by 0.04 × 10²¹ V/m² where it is small.", "Where the asymmetry is near 1, Vzz's sign and axis say little."]}, "run_times": {"this_property": ["Our DFT code, r²SCAN single point with electric field gradients, 2 runs (12 atoms): 11 s (600 k-points) and 14 s (1,296 k-points) on 16 vCPUs (AMD EPYC)."]}}